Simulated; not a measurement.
{"formula": "Rb5PtO2Se", "space_group": "P4/mmm", "property": "effective masses", "method": {"name": "r²SCAN+rVV10 without spin–orbit coupling or phonons, as the bare bands' conductivity masses, averaged over each edge's carriers at 300 K", "program": "The DFT code and BoltzTraP2 26.3.1"}, "notes": ["A carrier's mass is the harmonic mean over directions.", "The distance to the next band is the least at one k-point, among the states within 0.1 eV of the edge.", "The masses are averaged over magnetic domains.", "Spin–orbit coupling on its heavy atoms can change the masses markedly.", "The moments are held in their order, which a real crystal may have lost at 300 K. Another order, even of nearly the same energy, can halve or double a heavy mass.", "Values are capped at 50 mₑ. A heavier mass is only rough, and the interpolation's noise can make it far too light.", "The remaining notes are on the crystal's structure and ground state.", "Without a U, the gap in r²SCAN+rVV10 of a compound with moments on an open d shell can be several times too narrow.", "The magnetic orders were compared without spin–orbit coupling, which is strong on Pt, and can change which is lowest.", "r²SCAN+rVV10 can choose the wrong magnetic order, or give one to a crystal that really has none."], "caution": "Some of these results are doubtful; see the notes after them.", "structure": {"cell": {"a": 5.523, "c": 9.242}, "sites": [["Rb", "1a", 0, 0, 0], ["Rb", "4i", 0, 0.5, 0.2617], ["Pt", "1b", 0, 0, 0.5], ["O", "2g", 0, 0, 0.2913], ["Se", "1c", 0.5, 0.5, 0]], "relaxed_in": "r²SCAN+rVV10", "starting_structure": "a calculated one from the Alexandria database"}, "values": {"electron_mass_mₑ": 40, "electron_masses_by_direction_mₑ": {"in the ab plane": 27, "along c": "over 50"}, "electron_density_of_states_mass_mₑ": 14, "effective_density_of_conduction_states_at_300_K_per_cm3": 1.3e+21, "distance_to_the_next_conduction_band_of_its_spin_eV": 0.3, "hole_mass_mₑ": 6.3, "hole_masses_by_direction_mₑ": {"in the ab plane": 4.2, "along c": "over 50"}, "hole_density_of_states_mass_mₑ": 7.2, "effective_density_of_valence_states_at_300_K_per_cm3": 4.8e+20, "distance_to_the_next_valence_band_of_its_spin_eV": 0.25}, "ground_state": {"method": "r²SCAN+rVV10", "program": "dft", "energy_above_hull_meV_per_atom": 0, "magnetic_order": "antiferromagnetic"}, "notes_on_the_results": {"notes": ["Electrons: 27.0 mₑ in the ab plane and 1100 along c, with a harmonic mean of 40.0. Their density-of-states mass, with all bands and valleys, is 14.1 mₑ. At the edge's own wavevector, the next band of its spin lies 0.86 eV higher. Among the states within 0.1 eV of the edge, that vertical distance falls to about 0.30 eV.", "Holes: 4.21 mₑ in the ab plane and 220 along c, with a harmonic mean of 6.26. Their density-of-states mass, with all bands and valleys, is 7.17 mₑ. At the edge's own wavevector, the next band of its spin lies 0.27 eV lower. Among the states within 0.1 eV of the edge, that vertical distance falls to about 0.25 eV.", "The gap of these bands, 0.29 eV, is well under HSE06's, 1.63, but HSE06 can overstate the gaps of such compounds, so either may be the nearer.", "The real crystal may be a metal, without these band edges.", "The magnetic cell is twice as large as the crystal's primitive cell. That folds the bands, so the next band can be the same one, brought from another wavevector.", "The remaining notes are on the crystal's structure and ground state.", "In its magnetic order, a distortion strains the crystal by up to 0.3% and shifts atoms by up to 0.05 Å, which is averaged out in the structure that is given."], "on_the_method": {"known_error": "We have no test on magnets or on bands as narrow as its electrons' and holes', whose masses depend strongly on the functional, and whose real carriers often hop as small polarons."}}, "run_times": {"this_property": ["r²SCAN+rVV10 single point with band energies, 4 runs (18 atoms, 64 k-points, spin-polarised): from 46 s (bands at 320 k-points) to 57 s (bands at 108 k-points) on 16 vCPUs, summing to 3.4 min.", "BoltzTraP2, band interpolation and Boltzmann transport (18 atoms, 8 bands, 95 irreducible k-points): 3 s on 4 vCPUs (Intel Xeon).", "Together these used 55 vCPU-minutes."]}}